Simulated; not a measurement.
{"formula": "K5Pb2S5", "space_group": "C2/m", "property": "optical response and colour of a metal", "method": {"name": "r²SCAN+rVV10", "program": "dft", "known_error": "In our tests on 21 metals, its reflectance near 633 nm missed the measured one by 4 percentage points in the median, but by 19 to 28 in copper, TiN and AuAl₂, and in an earlier test by 38 in VN."}, "notes": ["The spectrum is that of independent particles, without local fields or spin–orbit coupling. The free electrons' damping isn't calculated, but taken as 0.1 eV. The transitions between bands are smeared by 0.1 eV, and their lifetimes, which would smooth peaks and dips, are left out.", "A reflectance is a flat surface's at normal incidence, and the colour is that of its mirror reflection in daylight. They and ε are means over polarisations. The film is free-standing and has that mean ε, and the sunlight is AM1.5G. The sphere is far smaller than the wavelength, and a value for a range is a mean over photon energy. The dip is the lowest clear local minimum from 390 to 750 nm, and its place is only rough.", "The lowest plasmon is taken as the first energy at which ε₁ rises through zero with an ε₂ under 2, or under 5 if that zero is sharp. The strongest peak of energy loss can lie far higher."], "caution": "Some of these results are doubtful; see the notes after them.", "structure": {"cell": {"a": 14.289, "b": 4.493, "c": 12.159, "beta": 109.96}, "sites": [["K", "2a", 0, 0, 0], ["K", "4i", 0.1619, 0, 0.5593], ["K", "4i", 0.245, 0, 0.8595], ["Pb", "4i", 0.4503, 0, 0.703], ["S", "2d", 0, 0.5, 0.5], ["S", "4i", 0.1644, 0, 0.289], ["S", "4i", 0.3969, 0, 0.1095]], "relaxed_in": "r²SCAN+rVV10", "starting_structure": "a calculated one from the Alexandria database"}, "values": {"unscreened_plasma_energy_of_free_electrons_eV": 0.9, "least_unscreened_plasma_energy_over_polarisations_eV": 0.23, "polarisation_of_plasmon_and_onset": "in the direction in which the crystal conducts best", "lowest_plasmon_eV": 0.65, "interband_onset_eV": 2.45, "width_of_clear_window_above_plasmon_eV": 1.79, "reflectance_percent": {"450 nm": 17, "550 nm": 21, "633 nm": 19, "650 nm": 18}, "permittivity_at_633_nm": {"ε1": 5.8, "ε2": 1.9}, "dip_in_reflectance": {"wavelength_nm": 740, "reflectance_percent": 11}, "interband_ε2": {"0.5 eV": 0.0, "0.75 eV": 0.02, "1 eV": 4.3, "1.25 eV": 8.8, "1.5 eV": 0.68, "2 eV": 2.2, "3 eV": 2.2, "5 eV": 5.2}, "colour_CIELAB": {"L*": 52, "a*": -5, "b*": 6, "C*": 8}, "sunlight_absorbed_by_an_opaque_piece_percent": 77, "daylight_through_a_10_nm_film_percent": 78, "width_of_hyperbolic_range_eV": 0.29, "absorption_of_a_small_sphere_in_water_um2_per_um3": {"400 to 700 nm": 6.9, "700 to 1350 nm": 5.1}, "mean_interband_ε2_from_800_to_2500_nm": 3.4}, "ground_state": {"method": "r²SCAN+rVV10", "program": "dft", "energy_above_hull_meV_per_atom": 45, "magnetic_order": "none"}, "notes_on_the_results": {"notes": ["The free electrons' plasma energy is 0.90 eV (1.5 along b, 0.4 at 32° from c and 0.2 at 12° from a). The plasmon is given for light polarised in the direction in which the crystal conducts best. With the transitions between bands, the lowest plasmon lies at 0.65 eV, where that polarisation's ε₁ rises through zero and ε₂, with the free electrons' part, is 0.77.", "Up to 8 eV, the mean ε₂ of the transitions between bands has local peaks of 11 at 1.2 eV, 2.4 at 2.2 eV and 5.9 at 4.6 eV. For light polarised in the direction in which the crystal conducts best, the ε₂ of the transitions between bands first reaches 1 at 2.45 eV. It stays under 1 from the plasmon up to 2.45 eV, which is a clear window of 1.79 eV.", "At 633 nm, depending on the polarisation, the reflectance runs from 16 to 22%, a contrast of 6 points.", "Between 0.5 and 5 eV, a small sphere of it in water absorbs with its most prominent peak at 1.55 eV, where its cross-section for each volume is 73 μm² per μm³ and ε is −3.3 + 0.69i for the polarisation that absorbs most. The sphere's plasmon needs ε₁ near −3.5 and a small ε₂.", "From 0.3 eV, the lowest energy that is looked at, to 0.59 eV the crystal is hyperbolic: ε₁ is negative for one polarisation and positive for another, and in both larger in size than ε₂. The loss matters least at 0.38 eV, where ε is −9.2 + 3.7i along b and 11 + 0.19i at 15° from c. Its upper end is set by the negative ε₁, and just beyond it ε is −0.92 + 0.99i along b. The next widest such range is from 1.38 to 1.62 eV.", "Its free electrons move almost only along one direction. Such a metal often opens a gap by a Peierls distortion, which needs a larger cell or less symmetry than the relaxation allows."]}, "run_times": {"this_property": ["r²SCAN+rVV10 single point with independent-particle optics (12 atoms, 180 k-points, 151 bands, k·p interpolation between the k-points): 56 s on 16 vCPUs (Intel Xeon)."]}}